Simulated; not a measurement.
{"formula": "La3CuSiS7", "space_group": "P6_3", "property": "point defect", "of": {"defect": "P on Si's site"}, "method": {"name": "r²SCAN supercell at one k-point, searched from several starting structures in PBEsol, corrected for its size, and set against HSE06's band edges", "program": "VASP 6.6.1, with our DFT code for the band edges and the permittivity, and pydefect 0.10.1 for the correction", "known_error": "Twenty donors' levels were 0.15 eV from measured ones on average, but the seven deeper than 0.1 eV were 0.4 off and the worst 1.4; formation energies were 0.5 eV off for Schottky and Frenkel pairs, nearly all in halides, and a like calculation of neutral oxygen vacancies was 0.8 eV off."}, "notes": ["Charges from +1 to −1 were calculated, in a supercell of 48 atoms whose images lie 10.4 Å apart. There, at one mean-value k-point, away from Γ, VASP relaxed twelve defect structures with PBEsol, and then, with r²SCAN, the best at each charge that the defect held. A relaxation stops, often at its first step in the second functional, once it is predicted to gain under 4 meV more in the first or 8 meV in the second, and that gain is counted. One that runs out of steps may have up to 50 meV left. The size correction (after Kumagai and Oba) uses a static permittivity of 14.1 to 15.8 by axis.", "The remaining notes are on the crystal's structure and ground state.", "r²SCAN puts Cu's and Ag's filled d levels too high, so such a compound's gap is typically 0.6 to 1.1 eV too narrow, and can close."], "caution": "Some of these results are doubtful; see the notes after them.", "values": {"host_band_gap_eV": 2.67, "stable_charges": [1, -1], "transition_levels": [{"charges": "+1/-1", "above_valence_band_eV": 2.06, "below_conduction_band_eV": 0.61}], "formation_energy_with_fermi_level_at_valence_band_top_eV": {"+1": -1.53, "-1": 2.58}, "formation_energy_with_fermi_level_in_mid_gap_eV": -0.2, "growth_for_these_energies": {"favours_the_defect": "most", "chemical_potentials_from_elements_at_0_K_eV": {"P": -0.14, "Si": -2.17}, "in_equilibrium_with": ["solid LaCuS₂ from our own calculations", "solid CuP₂ from the Materials Project", "solid La₂S₃ from the Materials Project", "solid LaPS₄ from the Materials Project"]}}, "structure": {"cell": {"a": 10.358, "c": 5.851}, "sites": [["La", "6c", 0.1233, 0.3568, 0], ["Cu", "2a", 0, 0, 0.0223], ["Si", "2b", "1/3", "2/3", 0.4138], ["S", "2b", "1/3", "2/3", 0.7732], ["S", "6c", 0.0843, 0.2466, 0.5135], ["S", "6c", 0.1161, 0.5899, 0.2752]], "relaxed_in": "r²SCAN", "starting_structure": "a calculated one from the Materials Project"}, "ground_state": {"method": "r²SCAN", "program": "our DFT code", "energy_above_hull_meV_per_atom": 0, "magnetic_order": "none"}, "notes_on_the_results": {"notes": ["Aligned by the mean electrostatic potential, HSE06's valence-band top lies 0.49 eV below r²SCAN's, and its conduction-band bottom 0.14 eV above r²SCAN's, whose gap is 2.04 eV with the supercell's settings. Unless it is said below, a deep level stays put while those edges move, so its depth changes by that edge's shift.", "The level (+1/−1) takes more than one electron at once (negative U), and there the charge 0 lies 0.13 eV higher with its electron self-trapped (and its self-interaction taken out).", "At a charge of +1, it has 4 S at 2.03 to 2.06 Å, where Si had 4 S at 2.10 to 2.14 Å. At a charge of −1, it has 3 S at 2.07 to 2.13 Å, where Si had 4 S at 2.10 to 2.14 Å (of which 1 S is now 3.72 Å away), and lies 1.2 Å off the site, and one S atom has moved 0.8 Å off its site.", "The following capture's numbers are only for information, and aren't settled, since one of its two states is never stable. At a charge of 0 the defect can capture a hole from the valence-band top, which frees 2.19 eV. The atoms then move, by 3.0 amu^½ Å in mass-weighted distance, and give 0.83 eV to phonons, so the emission peaks at 1.35 eV. Of that relaxation, 0.14 eV is the correction for the cell's size, mostly for the ions' polarisation beyond it. The motion and its forces are only those within the cell. By the forces that set off that motion, the phonons' mean energy is 32 meV, and so the Huang–Rhys factor is 26. That makes the band 0.38 eV wide at half its height in the cold, and 0.52 eV at 300 K. The two states' parabolas cross 0.55 eV up, which is the classical barrier to capture without light. Any error in HSE06's gap passes into these energies. This capture is at the level (+1/0), 2.19 eV above the valence-band top and 0.48 eV below the conduction-band bottom. That isn't among the levels above, since the state at a charge of 0 misses being stable by 0.13 eV where it comes nearest. In that state the electron traps itself. 25% of its orbital is on one P, with 49% in all on four S nearby. The P's 4 bonds to S, of 2.03 to 2.06 Å, lengthen by between 0.05 and 0.28 Å.", "Much of the conduction-band bottom lies on La, whose 4f levels r²SCAN misplaces, so the defect's levels are less sure than usual.", "With the Fermi level at the valence-band top, the formation energy is 0.66 eV at a charge of 0. By these runs that charge is never stable.", "With the Fermi level less than 1.53 eV above the valence-band top, or less than 0.09 eV below the conduction-band bottom, its energy is below zero, so it would form until it had pushed the Fermi level back.", "Only the nearest neighbours are listed, so longer bonds may be left out. HSE06 often makes so wide a gap too narrow, by a few tenths of an eV or, in the widest, by over 2 eV, so levels may lie further from one edge or both than is given, and one just inside the true gap may be missed. The edges' error also passes into the formation energies of charged states, and of those with a shallow or localised carrier."]}, "run_times": {"this_property": ["Our DFT code, r²SCAN single point (24 atoms, 36 k-points): 25 s on 4 vCPUs (AMD EPYC).", "Our DFT code, HSE06 single point with band energies (24 atoms, 36 k-points, bands at 2 k-points): 3.6 min on 32 vCPUs (AMD EPYC).", "Our DFT code, r²SCAN single point with band energies (24 atoms, 45 k-points, bands at 4 k-points): 33 s on 4 vCPUs (AMD EPYC).", "Our DFT code, r²SCAN DFPT Γ-point phonons, permittivity and Born charges with their ground state (24 atoms, 45 k-points, further k-points of its own for the field's response): 2.7 min on 16 vCPUs (AMD EPYC).", "pydefect, finite-size charge corrections, 15 runs: 2 to 6 s each on 4 vCPUs, summing to 36 s.", "Its runs, timed or not, include those on the perfect crystal, and any on an element, but not those behind its hull of competing phases."]}}